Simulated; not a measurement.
{"formula": "Cr3Mn3P2", "space_group": "C2", "property": "orbital make-up of the electronic states", "method": {"name": "r²SCAN, with Löwdin's projections of the states", "program": "our DFT code", "known_error": "In our tests on 61 crystals, our DFT code and VASP agreed within 0.05 eV on a centre and 1 point on a share nine times in ten, but another choice of orbitals often changes a share by 10 to 60% of itself, and typically moves a centre by 0.1 eV, or by 0.3 for an early metal's d and 0.7 for a metal's p."}, "notes": ["Our DFT code projects the states on free atoms' orbitals, made orthogonal by Löwdin's method, and our own script averages over energy, so counts and shares are approximate.", "A shell's centre is the mean energy of the middle 80% of its filled states, over all its element's atoms, and its marks are the means around their 10% and 90% points. Its count includes its share of the bonds, so a formally empty shell has one too.", "Energies are from the Fermi level, and states are counted down to −12 eV, or −17 for Cr 3d and P 3p. A shell may have gaps between its marks, so its centre is a mean and needn't be a level. Weight in a distant band can pull a mark far out, and the centre too.", "Densities of states are of both spins, and are converged to about 5%, except beside narrow peaks and in dips. Those at the Fermi level are averaged over about 0.1 eV, so beside a steep edge they take in its tail.", "The rest of the states lies in shells that aren't named, such as most elements' outer s, or in no orbital, as between the atoms. Most metals' empty p shells aren't projected on, so their neighbours' counts and shares take in part of that weight.", "The remaining notes are on the crystal's structure and ground state.", "r²SCAN puts the magnetic metals Cr, Fe and Co too low in energy beside many of their compounds, so one that has been made can seem unstable, most of all where that element is among its competing phases.", "r²SCAN can give a metal moments that are too large, or that the real one lacks, and can choose the wrong order.", "r²SCAN's large moments on Cr or Mn made several metals' volumes over 5% too large in our tests."], "structure": {"cell": {"a": 13.433, "b": 4.736, "c": 9.384, "beta": 134.58}, "sites": [["Cr", "4c", 0.0813, 0, 0.4707], ["Cr", "4c", 0.1111, 0.4653, 0.6919], ["Cr", "4c", 0.2112, 0.9881, 0.8779], ["Mn", "4c", 0.0399, 0.2274, 0.8996], ["Mn", "4c", 0.1398, 0.7469, 0.174], ["Mn", "4c", 0.1657, 0.4755, 0.4515], ["P", "4c", 0.0487, 0.7222, 0.8445], ["P", "4c", 0.2043, 0.2494, 0.2537]], "relaxed_in": "r²SCAN", "starting_structure": "a calculated one from the Materials Project"}, "values": {"filled_shells": {"Cr 3d": {"electrons_per_atom": 5.1, "centre_eV": -2.25, "lower_mark_eV": -4.5, "upper_mark_eV": -0.7}, "Mn 3d": {"electrons_per_atom": 5.7, "centre_eV": -2.79, "lower_mark_eV": -5.0, "upper_mark_eV": -0.8}, "P 3p": {"electrons_per_atom": 4.0, "centre_eV": -5.11, "lower_mark_eV": -6.9, "upper_mark_eV": -1.8}}, "states_at_the_fermi_level_per_eV_per_atom": 0.57, "mean_states_per_eV_per_atom_in_ranges_from_the_fermi_level": {"−1.5 to 0 eV": 0.76, "−0.3 to 0 eV": 0.47, "0 to 0.3 eV": 0.49, "0 to 1.5 eV": 0.75}, "shares_at_the_fermi_level_percent": {"Mn 3d": 42, "Cr 3d": 37, "P 3p": 7, "the rest": 14}, "states_at_the_fermi_level_per_eV_per_atom_of_its_element": {"Cr 3d": 0.57, "Mn 3d": 0.64, "P 3p": 0.16}}, "ground_state": {"method": "r²SCAN", "program": "our DFT code", "energy_above_hull_meV_per_atom": 52, "magnetic_order": "antiferromagnetic"}, "notes_on_the_results": {"notes": ["Within 1.5 eV of the Fermi level the density of states, per eV and atom and averaged over about 0.1 eV, is highest (1.04) at the lower end of that range. Within 1.5 eV of the Fermi level it is lowest (0.38) at −0.20 eV."]}, "run_times": {"this_property": ["Our DFT code, r²SCAN single point with density of states (32 atoms, 128 k-points, 686-point k-mesh for the density of states, spin-polarised): 8.6 min on 16 vCPUs (AMD EPYC)."]}}